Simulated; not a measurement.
{"formula": "Cs2LaTa6O3Br15", "space_group": "P-31c", "property": "band gap", "method": {"name": "HSE06, without phonons or spin–orbit coupling, but for the values that name the coupling", "program": "dft", "known_error": "In our tests on 25 oxides of early transition metals to which it gave 2 to 4 eV, HSE06 missed the measured gap, mostly an edge of absorption, by 0.4 eV on average, and was usually too wide."}, "notes": ["The change that spin–orbit coupling makes to the gap is from HSE06 made self-consistent with it.", "HSE06's band edges weren't searched for again with the coupling, so its gap with that may really be narrower."], "caution": "The crystal's structure or ground state is in some doubt; see the notes after the results.", "structure": {"cell": {"a": 9.525, "c": 17.85}, "sites": [["Cs", "4f", "1/3", "2/3", 0.5492], ["La", "2c", "1/3", "2/3", 0.25], ["Ta", "12i", 0.0164, 0.1888, 0.1855], ["O", "6h", 0.1801, 0.8199, 0.25], ["Br", "6h", 0.7856, 0.2144, 0.25], ["Br", "12i", 0.019, 0.2237, 0.9156], ["Br", "12i", 0.075, 0.4715, 0.1161]], "relaxed_in": "r²SCAN+rVV10", "starting_structure": "a calculated one from the Materials Project"}, "values": {"band_gap_eV": 2.13, "gap_type": "indirect, but nearly direct", "valence_top_at": "M", "conduction_bottom_at": "Γ", "least_direct_gap_eV": 2.14, "least_direct_gap_at": "Γ", "band_gap_with_spin_orbit_eV": 1.98, "gap_type_with_spin_orbit": "direct, or nearly so", "least_direct_gap_with_spin_orbit_eV": 1.98}, "ground_state": {"method": "r²SCAN+rVV10", "program": "dft", "energy_above_hull_meV_per_atom": 0, "band_gap_eV": 1.46, "band_gap_with_spin_orbit_eV": 1.34, "magnetic_order": "none"}, "notes_on_the_results": {"notes": ["The remaining notes are on the crystal's structure and ground state.", "The ground state's band edges weren't searched for again with spin–orbit coupling, so its gap with that may be too wide."]}, "run_times": {"this_property": ["HSE06 single point with band energies, 2 runs (54 atoms, 4 k-points): 34 s (bands at 1 k-point) and 45 s (bands at 2 k-points) on 32 vCPUs (AMD EPYC).", "HSE06+SOC single point with band energies (54 atoms, 4 k-points, bands at 1 k-point): 3.1 min on 32 vCPUs (AMD EPYC).", "Together these used 2.3 vCPU-hours."]}}